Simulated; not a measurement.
{"formula": "MgMn4Ta4Nb4O24", "space_group": "P2", "property": "magnetic ground state among collinear orders", "method": {"name": "r²SCAN+U (U = 1.7 eV on Mn)", "program": "dft", "known_error": "On oxides and halides with a U in our tests, it told rightly whether a magnet has a net moment or is an antiferromagnet in 158 of 184, missed measured ordered moments by 0.3 μB on average, and gave an order to 10 of 11 that really have none. Its competing phases and elements may have used any of our builds. Put on one zero, their energies agreed within 0.13 meV per atom in nine of ten, but about one magnetic run in fifty ended in another state."}, "notes": ["The moments are spins alone, and a site's is that within a sphere whose radius is about 0.4 of its atom's shortest bond. That holds only a third to three quarters of a 4d or 5d ion's spin.", "A label such as Mn1 counts that element's sites, in the structure's order.", "The values with spin–orbit coupling rest on a further run, with no atom moved and the spins started along c. All the others leave it out."], "caution": "Some of these results are doubtful; see the notes after them.", "values": {"magnetic_order": "antiferromagnetic", "kind_of_order_is_decided_in_this_method": true, "net_moment_μB_per_formula_unit": 0.0, "site_moments_μB": {"Mn1": [4.18, -4.18], "Mn2": [4.2, -4.2], "Mn3": [4.21, -4.21], "Mn4": [4.21, -4.21], "Nb1": [0.1, -0.1], "Nb2": [0.31, -0.31]}, "with_spin_orbit": {"sizes_of_spin_moments_μB": {"Mn": 4.2, "Nb": {"from": 0.1, "to": 0.31}}}, "without_it_on_the_same_k_points": {"sizes_of_spin_moments_μB": {"Mn": 4.2, "Nb": {"from": 0.1, "to": 0.31}}}, "list_of_orders": [{"order": "the ground state's order (spins opposed in all of the Mn1–Mn3 pairs at 3.04 Å, none of the Mn2–Mn4 pairs at 3.25 Å and all of the Mn1–Mn2 pairs at 7.65 Å)", "energy_meV_per_magnetic_atom": -23}, {"order": "spins opposed in all of the Mn1–Mn3 pairs at 3.04 Å, none of the Mn2–Mn4 pairs at 3.25 Å and half of the Mn1–Mn2 pairs at 7.65 Å", "energy_meV_per_magnetic_atom": -23}, {"order": "spins opposed in all of the Mn1–Mn3 pairs at 3.04 Å, none of the Mn2–Mn4 pairs at 3.25 Å and none of the Mn1–Mn2 pairs at 7.65 Å", "energy_meV_per_magnetic_atom": -23}, {"order": "parallel spins", "energy_meV_per_magnetic_atom": 0}]}, "structure": {"cell": {"a": 5.111, "b": 5.88, "c": 14.501, "beta": 90.26}, "sites": [["Mg", "1a", 0, -0.0051, 0], ["Mn", "1a", 0, 0.5265, 0], ["Mn", "1b", 0, 0.114, 0.5], ["Mn", "1c", 0.5, 0.2549, 0], ["Mn", "1d", 0.5, 0.7738, 0.5], ["Ta", "2e", 0.0157, 0.6128, 0.6571], ["Ta", "2e", 0.4913, 0.7462, 0.1583], ["Nb", "2e", 0.0078, 0.0981, 0.8134], ["Nb", "2e", 0.4852, 0.2672, 0.3411], ["O", "2e", 0.1467, 0.2503, 0.9201], ["O", "2e", 0.1553, 0.8289, 0.5824], ["O", "2e", 0.1542, 0.3249, 0.2557], ["O", "2e", 0.158, 0.8075, 0.243], ["O", "2e", 0.1747, 0.3483, 0.5978], ["O", "2e", 0.1935, 0.8001, 0.9085], ["O", "2e", 0.2955, 0.0115, 0.0965], ["O", "2e", 0.3131, 0.5529, 0.4021], ["O", "2e", 0.3385, 0.5634, 0.7455], ["O", "2e", 0.3445, 0.5314, 0.0828], ["O", "2e", 0.3415, 0.065, 0.419], ["O", "2e", 0.3432, 0.0457, 0.7575]], "relaxed_in": "r²SCAN+U (U = 1.7 eV on Mn)", "starting_structure": "a calculated one from the Materials Project"}, "ground_state": {"method": "r²SCAN+U", "program": "dft", "energy_above_hull_meV_per_atom": 64}, "notes_on_the_results": {"notes": ["By their coarse meshes of k-points, the list's energies can be several meV off.", "Spins are opposed in all of the Mn1–Mn3 pairs at 3.01 Å and in none of the Mn2–Mn4 pairs at 3.25 Å.", "This is the lowest state found from 31 collinear starts. The list's distances and energies, per Mn, are from rougher runs with fewer k-points, on the structure relaxed from parallel spins. With the two compared states relaxed and with the full k-points, this state lies 18.6 meV per Mn below parallel spins. The list leaves out further states, from −19.9 up.", "The crystal has moments on Nb, which has no U, and in our tests on such compounds the gap in r²SCAN+U was typically a third of HSE06's."]}}